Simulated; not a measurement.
{"formula": "Sc2InIrO8", "space_group": "Cmmm", "property": "Bader charges", "method": {"name": "r²SCAN, with Bader's analysis of the density", "program": "our DFT code", "known_error": "In our tests on over 100 crystals, our DFT code's and VASP's mean charges of an element differed by 0.01 e in the median, and by about 0.3 e at most, in perchlorates, where our DFT code's match a calculation with all the electrons."}, "notes": ["Sites are numbered by element in the order of the structure's list, and are given only where an element's atoms differ by 0.05 e or more.", "A Bader charge is not an oxidation state: in a salt it's usually smaller, and in an alloy it also counts how the atoms share the space.", "Our own script averages the atoms' charges, and gives any maximum of the density on a bond between two like atoms of a non-metal or metalloid to those atoms.", "Electrons between the atoms, as in an electride, count as an atom's unless the density has a maximum there.", "The values leave out spin–orbit coupling.", "The remaining notes are on the crystal's structure and ground state.", "Without a U, r²SCAN can turn an insulating oxide or halide with moments into a metal.", "The magnetic orders were compared without spin–orbit coupling, which is strong on Ir, and can change which is lowest.", "r²SCAN can give a metal moments that are too large, or that the real one lacks, and can choose the wrong order."], "caution": "The crystal's structure or ground state is in some doubt; see the notes after the results.", "structure": {"cell": {"a": 6.609, "b": 6.791, "c": 6.448}, "sites": [["Sc", "4k", 0, 0, 0.2452], ["In", "2b", 0.5, 0, 0], ["Ir", "2c", 0.5, 0, 0.5], ["O", "4g", 0.1928, 0, 0], ["O", "4h", 0.2137, 0, 0.5], ["O", "8n", 0, 0.3088, 0.2858]], "relaxed_in": "r²SCAN", "starting_structure": "a calculated one from the Alexandria database"}, "values": {"mean_charges_e": {"Sc": 2.13, "In": 2.0, "Ir": 2.48, "O": -1.09}, "charges_of_unlike_sites_e": {"O1": -1.26, "O2": -1.04, "O3": -1.04}, "mean_basin_volumes_Å3": {"Sc": 8.5, "In": 12.0, "Ir": 10.0, "O": 13.2}}, "ground_state": {"method": "r²SCAN", "program": "our DFT code", "energy_above_hull_meV_per_atom": 93, "magnetic_order": "ferromagnetic", "kind_of_order_is_decided_in_this_method": false}, "notes_on_the_results": {"notes": ["The remaining notes are on the crystal's structure and ground state.", "The magnetic order is undecided, since the lowest states are too close to rank with confidence.", "Spin–orbit coupling takes the ground state's density of states at the Fermi level from 0.16 to 0.22 per eV per atom."]}, "run_times": {"this_property": ["Our DFT code, r²SCAN single point with Bader charges (12 atoms, 768 k-points, spin-polarised): 35 s on 16 vCPUs (AMD EPYC)."]}}